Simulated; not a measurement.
{"material": "amorphous Sn₁₁Te₈₉", "family": "infrared chalcogenide glasses", "design": {"base": "Te", "second": "Sn", "second_percent": 11, "third": null, "third_percent": 0, "fourth": null, "fourth_percent": 0}, "nominal_atomic_percent": {"Sn": 11.0, "Te": 89.0}, "method": "One cell of this glass, which learned potentials quenched from the melt and DFT then relaxed. One cell's values scatter about the glass's. The melts were cooled under a load, which was chosen to bring six trial glasses near their measured densities. So fast a quench leaves more disorder than a real glass has, and the composition may really crystallise or unmix. VASP then calculated the cells in r²SCAN+rVV10 at one k-point, without spin. A cell counts as relaxed if no force is over 0.15 eV/Å. A learned potential proposes how the ions follow a strain or a field, and directions in which it slides are pinned. That can leave one cell's modulus a fifth too high. The moduli are Voigt's averages, an upper bound. Neighbours are counted within 0.4 Å of the sum of their covalent radii but not across four-membered rings, and their means are over the atoms. The mean bond length averages each kind of bond's median. The formation energy is from the elements' crystals and molecules, whose runs had their own cutoff and k-meshes, with no correction. The electrons' responses are plain r²SCAN's. The spectrum is of independent electrons on a finer mesh, with the empty bands raised by HSE06's shift. Tauc's line is fitted where α is 100,000 to 400,000 per cm. The index is at 1550 nm, from that spectrum alone. The index leaves out the defects' absorption, below the Tauc gap or under 0.25 eV in r²SCAN. A nearly gapless cell's index can be a fifth from the others'.", "check_against_measurements": {"summary": "Against measurements on chalcogenide films and glasses, this method's mean error, and its root-mean-square error in a change, were: density 3% low and 4% (32 cases, and 1 with no value); Young's modulus 14% low and 20% (32 cases); index 7% high and 11% (18 cases); dielectric constant κ 4% high and 24% (8 cases, and 2 with no value); Tauc gap 22% low and 29% (27 cases). Over amorphous materials of all sorts, they were 1% high and 2% for 50 bond lengths, and 1% high and 13% for 53 coordination numbers. Between like materials the Tauc gap did no better than predicting no change. There were too few cases to judge dielectric constant κ. No formation energy or thermal conductivity was compared.", "properties": {"density": {"bar": "met", "least_change_taken_as_resolved": "10%"}, "Young's modulus": {"bar": "missed, with an error in a change of 20%, against a bar of 13% and 44% for predicting no change", "least_change_taken_as_resolved": "22%"}, "refractive index": {"bar": "missed, with an error in a change of 11%, against a bar of 3.5% and 22% for predicting no change", "least_change_taken_as_resolved": "13%"}, "mean bond length": {"bar": "missed, with an error in a change of 2.7% among films, against a bar of 2% and 22% for predicting no change", "least_change_taken_as_resolved": "4%"}, "mean coordination number": {"bar": "missed, with an error in a change of 13% (15% among films), against a bar of 10% and 69% for predicting no change", "least_change_taken_as_resolved": "17%"}}, "failed": {"Tauc gap, between like materials": "an error in a change of 29%, against a bar of 9% and 24% for predicting no change"}}, "atoms_in_the_cell": {"Sn": 11, "Te": 89}, "density_g_per_cm3": 5.919, "youngs_modulus_gpa": 20.805, "mean_coordination": 2.68, "mean_bond_length_angstrom": 2.95, "formation_energy_ev_per_atom": 0.061, "bulk_modulus_gpa": 17.697, "shear_modulus_gpa": 7.977, "failures": [], "structure_from_the_learned_potential": {"cubic_cell_side_angstrom": 15.082, "positions_angstrom": {"Sn": [[3.978, 1.218, 4.319], [1.963, 11.264, 13.705], [9.006, 11.636, 8.574], [14.831, 14.207, 14.533], [6.845, 7.928, 10.701], [11.517, 2.231, 8.851], [10.424, 4.916, 5.931], [6.084, 12.34, 14.841], [12.446, 1.701, 4.405], [14.45, 4.314, 6.899], [13.332, 11.036, 6.459]], "Te": [[10.278, 13.834, 5.73], [13.647, 13.737, 4.892], [11.111, 7.92, 5.393], [14.276, 11.379, 14.269], [10.736, 14.314, 9.216], [12.17, 8.3, 13.708], [13.046, 4.638, 4.377], [13.877, 1.422, 7.261], [11.747, 3.684, 13.88], [7.45, 13.777, 6.781], [7.642, 2.214, 4.037], [6.366, 13.924, 2.283], [7.759, 12.882, 11.083], [10.849, 5.996, 12.609], [1.603, 0.904, 8.85], [5.152, 9.762, 12.45], [2.911, 13.425, 12.096], [11.19, 11.129, 2.439], [10.074, 2.03, 6.214], [7.741, 0.241, 9.18], [8.742, 1.519, 12.008], [5.185, 0.393, 13.466], [13.97, 12.482, 2.443], [0.618, 8.132, 0.821], [13.421, 13.278, 8.677], [1.402, 2.237, 4.619], [13.126, 2.223, 11.505], [0.829, 0.223, 12.228], [3.956, 10.788, 6.471], [1.399, 13.894, 1.696], [12.711, 8.744, 8.442], [9.067, 13.565, 14.86], [13.807, 8.751, 4.438], [5.587, 2.521, 6.156], [12.852, 8.149, 1.442], [6.666, 9.813, 7.992], [5.275, 4.302, 10.256], [6.866, 5.792, 12.737], [12.414, 0.373, 14.984], [0.281, 1.686, 1.938], [10.303, 11.082, 14.66], [1.247, 4.239, 14.317], [4.78, 5.195, 14.902], [3.141, 1.308, 0.039], [2.887, 3.584, 11.52], [5.102, 11.552, 10.144], [8.465, 7.233, 14.649], [3.576, 10.999, 0.878], [9.762, 7.798, 2.853], [4.514, 13.611, 7.859], [7.511, 8.673, 5.515], [1.388, 12.055, 5.816], [1.522, 13.154, 8.601], [8.55, 5.161, 3.335], [2.427, 3.456, 7.182], [6.847, 10.746, 2.147], [10.791, 4.355, 1.571], [7.187, 2.26, 14.199], [9.188, 7.173, 9.094], [1.527, 5.691, 9.917], [15.037, 6.492, 13.405], [0.545, 7.212, 7.367], [10.222, 1.687, 2.13], [11.826, 14.825, 12.235], [6.558, 7.981, 1.575], [3.21, 8.57, 4.065], [2.925, 9.924, 8.961], [8.414, 10.272, 12.302], [1.466, 6.437, 3.039], [4.091, 7.982, 0.172], [4.161, 13.539, 3.928], [9.739, 13.529, 2.761], [9.285, 3.775, 10.472], [14.627, 4.402, 1.481], [2.755, 6.063, 6.075], [4.344, 0.675, 9.705], [12.087, 5.112, 8.372], [3.83, 4.629, 2.49], [6.474, 6.137, 5.545], [14.632, 9.571, 10.281], [10.397, 10.98, 5.906], [1.112, 10.317, 3.408], [7.841, 4.843, 7.733], [5.384, 2.148, 2.011], [2.439, 8.97, 12.132], [4.592, 6.832, 9.248], [13.605, 11.99, 11.194], [10.5, 9.545, 10.346], [14.049, 5.307, 10.967]]}}, "structure_relaxed_by_dft": {"cubic_cell_side_angstrom": 15.258, "positions_angstrom": {"Sn": [[4.143, 1.225, 4.241], [2.187, 11.39, 13.587], [8.849, 11.751, 8.763], [15.167, 14.194, 14.708], [6.927, 8.021, 10.792], [11.473, 2.395, 9.265], [10.525, 4.95, 6.046], [6.411, 12.471, 14.873], [12.44, 1.601, 4.45], [14.568, 4.078, 6.953], [13.49, 11.269, 6.443]], "Te": [[10.224, 13.909, 6.1], [13.801, 14.043, 4.734], [11.544, 7.896, 5.468], [14.66, 11.404, 14.278], [10.598, 14.185, 9.206], [12.262, 8.319, 13.933], [13.268, 4.466, 4.379], [13.865, 1.248, 7.473], [12.087, 3.608, 13.903], [7.058, 14.027, 7.19], [7.862, 2.209, 4.307], [6.626, 14.005, 2.184], [7.453, 12.829, 11.234], [11.002, 5.857, 12.691], [1.28, 0.943, 8.946], [4.97, 9.878, 12.425], [3.097, 13.645, 11.804], [11.279, 11.37, 2.582], [10.029, 1.985, 6.25], [7.647, 0.137, 9.529], [9.188, 1.465, 12.387], [5.553, 0.357, 13.461], [14.106, 12.625, 2.386], [0.541, 8.298, 0.88], [13.359, 13.3, 8.736], [1.516, 2.095, 4.595], [13.514, 2.474, 11.553], [1.479, 0.601, 12.999], [3.883, 11.13, 6.462], [1.455, 13.959, 1.762], [13.104, 9.072, 8.49], [9.184, 13.767, 14.996], [14.143, 8.896, 4.441], [5.67, 2.489, 6.22], [13.026, 8.351, 1.488], [6.453, 9.908, 8.083], [5.268, 4.297, 10.076], [6.806, 5.962, 12.959], [12.716, 0.259, 14.913], [0.539, 1.588, 1.835], [10.374, 11.294, 14.98], [1.186, 4.409, 14.517], [3.985, 5.113, 14.804], [3.407, 1.179, 15.146], [3.141, 4.019, 11.91], [4.743, 11.673, 10.198], [8.346, 7.259, 14.801], [3.659, 11.243, 0.77], [9.841, 7.958, 3.195], [4.185, 13.997, 7.763], [7.73, 8.816, 5.743], [1.288, 12.389, 5.8], [1.257, 13.259, 8.613], [8.8, 5.319, 3.342], [2.443, 3.215, 7.229], [6.946, 11.049, 2.194], [10.9, 4.399, 1.499], [7.507, 2.005, 14.572], [9.377, 7.292, 9.215], [1.545, 5.709, 9.983], [15.003, 6.772, 13.711], [0.568, 6.938, 7.317], [10.604, 1.711, 2.083], [12.385, 15.007, 12.172], [6.524, 8.102, 1.624], [3.274, 8.802, 4.096], [2.401, 10.269, 8.779], [8.533, 10.3, 12.46], [1.628, 6.595, 3.23], [4.178, 8.475, 0.117], [4.414, 13.72, 3.876], [10.01, 13.758, 3.124], [9.25, 3.823, 10.925], [14.99, 4.392, 1.768], [2.808, 5.881, 6.088], [4.148, 0.721, 9.818], [12.271, 5.127, 8.413], [3.878, 4.784, 2.412], [6.676, 6.299, 5.649], [14.93, 9.613, 10.513], [10.466, 11.125, 6.25], [1.156, 10.548, 3.392], [8.076, 5.006, 7.862], [5.506, 2.28, 1.987], [2.34, 8.716, 12.529], [4.778, 6.875, 9.228], [13.938, 12.222, 11.337], [10.541, 9.848, 10.441], [14.295, 5.459, 11.105]]}}, "run_times": ["melt and quench on a learned NEP in LAMMPS, and an anneal on PET-MAD-S 1.6, 6 runs (100 atoms): 614 to 825 s each on 4 vCPUs (Intel Xeon).", "r²SCAN+rVV10 relaxation in VASP, 6 runs (100 atoms): 725 to 2,831 s each on 16 vCPUs (AMD EPYC, Intel Xeon).", "r²SCAN response to a field in VASP, with no result, 3 runs: 128 to 144 s each on 16 vCPUs (AMD EPYC).", "r²SCAN+rVV10 elastic constants in VASP, 6 runs (100 atoms): 1,142 to 2,192 s each on 16 vCPUs (AMD EPYC).", "HSE06 levels in VASP, 4 runs (100 atoms): 187 to 392 s each on 16 vCPUs (AMD EPYC).", "r²SCAN optical spectrum in VASP, 4 runs (100 atoms): 408 to 1,029 s each on 16 vCPUs (AMD EPYC, Intel Xeon).", "r²SCAN response to a field in VASP (100 atoms): 5,621 s on 16 vCPUs (AMD EPYC).", "r²SCAN+rVV10 force constants in VASP (100 atoms): 1,184 s on 16 vCPUs (AMD EPYC)."]}